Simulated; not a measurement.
{"formula": "CaAg2SnBr6", "space_group": "R-3", "property": "relaxed structure and formation energy", "method": {"name": "r²SCAN+rVV10", "program": "dft"}, "notes": ["A learned potential took the relaxation's first steps, and DFT finished it. No distortion of lower symmetry was looked for, except any that an order of spins or orbitals brings, so the crystal may be unstable against one.", "The values with spin–orbit coupling rest on a further run, with no atom moved. All the others leave it out.", "The hull is built from a list of measured and predicted phases of these elements, in the same method. Most of those were relaxed by a learned potential and then loosely by DFT, which in a few left the potential's cell as it was.", "In our tests the cohesive energies of 22 transition metals missed by 0.4 eV per atom on average, and a compound carries its elements' errors in proportion.", "Our list of phases has no other structure of this formula, so none was compared.", "r²SCAN+rVV10 puts Cu's and Ag's filled d levels too high, so such a compound's gap is typically 1 to 2 eV too narrow, and can close."], "caution": "Some of these results are doubtful; see the notes after them.", "values": {"formation_energy_eV_per_atom": -1.077, "energy_above_hull_meV_per_atom": 36, "cohesive_energy_eV_per_atom": 3.17, "band_gap_eV": 3.07, "gap_is_direct": false, "least_direct_gap_eV": 3.19, "density_g_per_cm3": 4.75, "volume_Å3_per_atom": 29.83, "magnetic_order": "none", "formation_energy_with_spin_orbit_eV_per_atom": -1.07, "band_gap_with_spin_orbit_eV": 3.02, "least_direct_gap_with_spin_orbit_eV": 3.09, "dimensions_of_bonding": 3, "is_polar": false, "nearest_neighbours_Å": {"Ag–Br": 2.83, "Ca–Br": 2.89, "Sn–Br": 2.97}, "neighbours": {"Ag": "6 Br (3 at 2.83 and 3 at 2.93 Å) [AgBr₆ octahedron]", "Ca": "6 Br at 2.89 Å [CaBr₆ octahedron]", "Sn": "6 Br at 2.97 Å [SnBr₆ octahedron]", "Br": "2 Ag at 2.83 and 2.93 Å, 1 Ca at 2.89 Å and 1 Sn at 2.97 Å"}, "shortest_distances_of_other_pairs_Å": {"Ag–Sn": 3.48}, "lowest_mixture_of_other_formulas": [{"formula": "AgBr", "space_group": "Fm-3m", "share_of_atoms": 0.4, "formation_energy_eV_per_atom": -0.436, "structure_is_from": "the Materials Project"}, {"formula": "SnBr2", "space_group": "Pnma", "share_of_atoms": 0.3, "formation_energy_eV_per_atom": -0.832, "structure_is_from": "the Materials Project"}, {"formula": "CaBr2", "space_group": "R-3m", "share_of_atoms": 0.3, "formation_energy_eV_per_atom": -2.298, "structure_is_from": "Alexandria"}], "energy_above_that_mixture_meV_per_atom": 36}, "structure": {"cell": {"a": 7.092, "c": 20.544}, "sites": [["Ag", "6c", 0, 0, 0.3305], ["Ca", "3a", 0, 0, 0], ["Sn", "3b", 0, 0, 0.5], ["Br", "18f", 0.001, 0.331, 0.7471]], "relaxed_in": "r²SCAN+rVV10", "before_relaxation": {"source": "a calculated one from the Alexandria database", "space_group": "R3", "cell": {"a": 7.365, "c": 20.805}, "sites": [["Ag", "3a", 0, 0, 0], ["Ag", "3a", 0, 0, 0.4157], ["Ca", "3a", 0, 0, 0.675], ["Sn", "3a", 0, 0, 0.1923], ["Br", "9b", 0.0012, 0.6715, 0.597], ["Br", "9b", 0.0278, 0.3385, 0.7563]]}}, "notes_on_the_results": {"notes": ["The crystal's relaxation moved far from the starting structure.", "The crystal's relaxation began in space group R3 with 10 atoms in the primitive cell, and ended within 0.03 Å of the higher symmetry of space group R-3.", "Through its 6 Br, Ag shares a face with 1 Sn, edges with 3 Ag and 3 Ca, and corners with 3 Sn. Through its 6 Br, Ca shares edges with 6 Ag, and corners with 6 Sn. Through its 6 Br, Sn shares faces with 2 Ag, and corners with 6 Ag and 6 Ca.", "The formation energy is relative to fcc Ag, fcc Ca, grey Sn and solid Br₂.", "The CaBr₂ in the mixture lies 7 meV per atom below a measured form, which is in space group Pnnm (COD 4031227).", "No moments survive from a start with parallel spins.", "The band gap is indirect, from a point near k = (0.3, 0.19, 0.78) to a point near k = (0, 0, 1). The least direct gap lies at a point near k = (0.53, −0.1, 0.13). Here k is in the reciprocal axes of the conventional cell."], "on_the_method": {"known_error": "On compounds with a large volume per atom in our tests, it missed measured formation enthalpies by 0.06 eV per atom and volumes by 1.7% on average. Its competing phases and elements may have used any of our builds. Put on one zero, their energies agreed within 0.13 meV per atom in nine of ten, but about one magnetic run in fifty ended in another state."}}, "run_times": {"relaxation_and_ground_state": ["The learned potential PET-MAD, first guess at the structure, which DFT may not use (10 atoms): 11 s on 4 vCPUs (Intel Xeon).", "r²SCAN+rVV10 single point, 2 runs (10 atoms): 7 s (25 k-points) and 21 s (50 k-points, spin-polarised) on 4 vCPUs (Intel Xeon).", "r²SCAN+rVV10 relaxation, 3 runs (10 atoms): from 9 s (50 k-points, 2 steps) to 15 s (162 k-points, 2 steps) on 16 vCPUs, summing to 34 s.", "r²SCAN+rVV10 single point with band energies, 3 runs (10 atoms, 50 k-points): from 14 s (bands at 7 k-points) to 26 s (bands at 32 k-points) on 4 vCPUs (Intel Xeon), summing to 65 s.", "r²SCAN+rVV10 single point with band energies (10 atoms, 50 k-points, bands at 45 k-points): 20 s on 16 vCPUs (Intel Xeon).", "r²SCAN+rVV10+SOC single point with band energies (10 atoms, 25 k-points, bands at 11 k-points): 11 s on 16 vCPUs (Intel Xeon).", "Together these used 24 vCPU-minutes."]}}